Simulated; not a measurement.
{"formula": "Cu2BeSiS4", "space_group": "I-42m", "property": "point defect", "of": {"defect": "Cr on Cu's site"}, "method": {"name": "DD-RSH-CAM supercell at one k-point, with the atoms held where r²SCAN left them after a search in PBEsol, and corrected for its size", "program": "VASP 6.6.1, with our DFT code for the band gap and the permittivities, and pydefect 0.10.1 for the correction", "known_error": "Only four levels of V to Ni in semiconductors were checked, which were 0.5 eV from measured ones on average and up to 1.2."}, "notes": ["Charges from +3 to −3 were calculated, in a supercell of 48 atoms whose images lie 9.5 Å apart. There, at one mean-value k-point, away from Γ, VASP relaxed 43 defect structures with PBEsol, and then, with r²SCAN, the best at each charge that the defect held. A relaxation stops, often at its first step in the second functional, once it is predicted to gain under 4 meV more in the first or 8 meV in the second, and that gain is counted. One that runs out of steps may have up to 50 meV left. The size correction (after Kumagai and Oba) uses a static permittivity of 8.3 to 8.8 by axis.", "Only the nearest neighbours are listed, so longer bonds may be left out.", "The remaining notes are on the crystal's structure and ground state.", "r²SCAN puts Cu's and Ag's filled d levels too high, so such a compound's gap is typically 0.6 to 1.1 eV too narrow, and can close."], "caution": "Some of these results are doubtful; see the notes after them.", "structure": {"cell": {"a": 5.005, "c": 10.596}, "sites": [["Cu", "4d", 0, 0.5, 0.25], ["Be", "2a", 0, 0, 0], ["Si", "2b", 0, 0, 0.5], ["S", "8i", 0.2493, 0.2493, 0.1158]], "relaxed_in": "r²SCAN", "starting_structure": "a calculated one, made by putting other elements into a structure from the Materials Project or the Crystallography Open Database and relaxing it with the learned potential PET-OMat"}, "values": {"host_band_gap_eV": 3.29, "stable_charges": [1, 0, -2], "transition_levels": [{"charges": "+1/0", "above_valence_band_eV": 1.51, "below_conduction_band_eV": 1.78}, {"charges": "0/-2", "above_valence_band_eV": 3.01, "below_conduction_band_eV": 0.28}]}, "ground_state": {"method": "r²SCAN", "program": "our DFT code", "energy_above_hull_meV_per_atom": 35, "magnetic_order": "none"}, "notes_on_the_results": {"notes": ["VASP then ran DD-RSH-CAM on eight of the defect's structures and on the perfect cell, with the atoms held. Those are the states that were stable in r²SCAN or might become so, with any other spin that lay lowest in PBEsol but that neither of the two could hold, and the hybrid hasn't tested any other charge. The valence-band top is the perfect cell's highest level, moved by r²SCAN's step from its k-point to the true top, and the gap of 3.3 eV is DD-RSH-CAM's by our DFT code. DD-RSH-CAM's share of exact exchange falls from 100% at short range to 15% at long range, which is the inverse of the crystal's electronic permittivity, and is half way between at 0.4 Å. In our tests DD-RSH-CAM gives Cu₂O its measured gap, but makes those of CuCl, CuBr and CuI 0.5 to 0.8 eV too wide.", "As the Fermi level rises through the gap, the defect's charge goes from +1 to 0, then −2. (+1/0) lies 1.51 eV above the valence-band top and 1.78 eV below the conduction-band bottom. (0/−2) lies 3.01 eV above the valence-band top and 0.28 eV below the conduction-band bottom. It takes more than one electron at once (negative U), and there the charge −1 lies 1.14 eV higher.", "Counting from the valence-band top, the study from r²SCAN's energies, in HSE06's gap of 2.7 eV, has (+2/+1) at 0.06 eV; (+1/0) at 0.98 eV; (0/−2) at 2.55 eV. That puts (+2/+1) 2.65 eV, (+1/0) 1.73 eV and (0/−2) 0.16 eV below HSE06's conduction-band bottom.", "At a charge of +1, with four unpaired electrons and 96% of the atoms' spin on one Cr, it has 4 S at 2.31 to 2.42 Å, where Cu had 4 S at 2.27 Å. At a charge of 0, with five unpaired electrons and 94% of the atoms' spin on one Cr, it has 4 S at 2.38 Å, where Cu had 4 S at 2.27 Å. At a charge of −2, with three unpaired electrons and 86% of the atoms' spin on one Cr, it has 4 S at 2.26 to 2.43 Å and 1 Si at 2.54 Å, where Cu had 4 S at 2.27 Å (of which 1 S is now 2.79 Å away), and lies 1.0 Å off the site, and one S atom has moved 1.1 Å towards the defect's site.", "At a charge of −2, DD-RSH-CAM leaves a force of 0.9 eV/Å, net of any in the perfect cell, on an atom, so that state might gain up to some tenths of an eV by relaxing.", "Where Cr has a partly filled d or f shell, its levels are less sure, since its structures and spins come from semilocal functionals, and a hybrid too can misplace such a shell. That near the conduction-band bottom, and at so high a charge, (0/−2) may not lie in the gap at all, given the error of the correction for the cell's size.", "The remaining notes are on the crystal's structure and ground state.", "The crystal lies 35 meV per atom above another structure of this formula, one from our own calculations in space group I-4."]}, "run_times": {"this_property": ["Our DFT code, r²SCAN DFPT permittivity and Born charges with their ground state (8 atoms, 128 k-points, further k-points of its own for the field's response): 28 s on 4 vCPUs (AMD EPYC).", "Our DFT code, RPA@r²SCAN dielectric matrix at one q-point with its ground state (8 atoms, 9 k-points, 1,191 empty bands, 150 eV screening cutoff): 43 s on 16 vCPUs (Intel Xeon).", "Our DFT code, DD-RSH-CAM single point (8 atoms, 75 k-points): 33 s on 16 vCPUs (Intel Xeon).", "Our DFT code, DD-RSH-CAM's screened stand-in single point with band energies (8 atoms, 75 k-points, bands at 4 k-points): 59 s on 16 vCPUs (Intel Xeon).", "Our DFT code, r²SCAN single point (8 atoms, 75 k-points): 7 s on 4 vCPUs (AMD EPYC).", "Our DFT code, HSE06 single point with band energies (8 atoms, 75 k-points, bands at 4 k-points): 46 s on 16 vCPUs (AMD EPYC).", "Our DFT code, r²SCAN single point with band energies (8 atoms, 147 k-points, bands at 4 k-points): 11 s on 4 vCPUs (AMD EPYC).", "Our DFT code, r²SCAN DFPT Γ-point phonons, permittivity and Born charges with their ground state (8 atoms, 128 k-points, further k-points of its own for the field's response): 20 s on 16 vCPUs (AMD EPYC).", "pydefect, finite-size charge corrections, 53 runs: 2 to 3 s each on 4 vCPUs, summing to 2.0 min.", "Its runs, timed or not, include those on the perfect crystal, and the semilocal search for the defect's structures."]}}